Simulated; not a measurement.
{"formula": "Ti4In", "space_group": "Immm", "property": "magnetic ground state among collinear orders", "method": {"name": "r²SCAN", "program": "dft", "known_error": "On metals with no moment on V to Ni or in an f shell in our tests, it told rightly whether a magnet has a net moment or is an antiferromagnet in 4 of 7, gave moments to 7 of 18 that have no magnetic order, and made weak magnets' moments several times too large. Its competing phases and elements may have used one too. Put on one zero, their energies agreed within 0.13 meV per atom in nine of ten, but about one magnetic run in fifty ended in another state."}, "notes": ["The moments are spins alone, and a site's is that within a sphere whose radius is about 0.4 of its atom's shortest bond.", "A label such as Ti1 counts that element's sites, in the structure's order.", "r²SCAN can give a metal moments that are too large, or that the real one lacks, and can choose the wrong order."], "caution": "Some of these results are doubtful; see the notes after them.", "values": {"magnetic_order": "antiferromagnetic", "kind_of_order_is_decided_in_this_method": true, "net_moment_μB_per_formula_unit": 0.0, "site_moments_μB": {"Ti1": [0.25, -0.25], "Ti2": [0.74, -0.74]}, "list_of_orders": [{"order": "the ground state's order (spins opposed in all of the Ti1–Ti2 pairs at 2.74 Å, half of the Ti1–Ti1 pairs at 2.85 Å, none of the Ti2–Ti2 pairs at 2.99 Å, none at 3.02 Å and half at 4.97 Å)", "energy_meV_per_magnetic_atom": -5.6}, {"order": "parallel spins (0.7 μB on only half of the Ti)", "energy_meV_per_magnetic_atom": 0}, {"order": "spins opposed in all of the Ti2–Ti2 pairs at 2.99 Å, none at 3.02 Å and half at 4.97 Å (0.6 μB on only half of the Ti)", "energy_meV_per_magnetic_atom": 5.4}]}, "structure": {"cell": {"a": 2.978, "b": 4.23, "c": 14.511}, "sites": [["Ti", "4i", 0, 0, 0.2083], ["Ti", "4i", 0, 0, 0.3974], ["In", "2a", 0, 0, 0]], "relaxed_in": "r²SCAN", "starting_structure": "a calculated one from the Alexandria database"}, "ground_state": {"method": "r²SCAN", "program": "dft", "energy_above_hull_meV_per_atom": 46}, "notes_on_the_results": {"notes": ["By their coarse meshes of k-points, the list's energies can be several meV off.", "Spins are parallel out to 4.21 Å, and opposed in all of the Ti2–Ti2 pairs at 4.23 Å and in half at 5.00 Å. That leaves out the Ti atoms with smaller moments.", "This is the lowest state found from 11 collinear starts. The list's distances and energies, per magnetic atom, are from rougher runs with fewer k-points, on the structure relaxed from parallel spins. With the two compared states relaxed and with the full k-points, this state lies 8.6 meV per magnetic atom below parallel spins. The list leaves out further states, from +5.8 up. The atoms that count as magnetic here are half of the Ti."]}}